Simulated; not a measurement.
{"formula": "Bi2O2(SeO3)", "space_group": "Aem2", "property": "point defect", "of": {"defect": "Sn on Bi's site", "site": ["Bi", "4c", 0.379, 0.25, 0.4682]}, "method": {"name": "HSE06 supercell at one k-point, with the atoms held where r²SCAN+rVV10 left them after a search in PBEsol, and corrected for its size", "program": "VASP 6.6.1, with our DFT code for the band gap and the permittivities, and pydefect 0.10.1 for the correction", "known_error": "Twenty donors' levels were 0.13 eV from measured ones on average, but the eight deeper than 0.1 eV were 0.3 off and the worst 1.2."}, "notes": ["Only the nearest neighbours are listed, so longer bonds may be left out.", "In such a compound of Bi, HSE06's gap may be too wide as well as too narrow, and the levels' depths err with it.", "The remaining notes are on the crystal's structure and ground state.", "Without spin–orbit coupling, a wide gap in r²SCAN+rVV10 of an oxide of Bi is typically within about 10% of the measured edge of absorption.", "With spin–orbit coupling a gap in r²SCAN+rVV10 is usually too narrow, so it needn't be nearer the real one than the gap without."], "caution": "The crystal's structure or ground state is in some doubt; see the notes after the results.", "values": {"host_band_gap_eV": 4.06, "stable_charges": [1, -1], "transition_levels": [{"charges": "+1/-1", "above_valence_band_eV": 2.31, "below_conduction_band_eV": 1.75}]}, "structure": {"cell": {"a": 11.324, "b": 16.244, "c": 5.475}, "sites": [["Bi", "4c", 0.1193, 0.25, 0], ["Bi", "4c", 0.379, 0.25, 0.4682], ["Bi", "8d", 0.1113, 0.0851, 0.4653], ["Se", "8d", 0.3599, 0.0852, 0.9533], ["O", "4a", 0, 0, 0.2499], ["O", "4c", 0.2045, 0.25, 0.3635], ["O", "8d", 0.0109, 0.1625, 0.1958], ["O", "8d", 0.2301, 0.0548, 0.0796], ["O", "8d", 0.3029, 0.1565, 0.7525], ["O", "8d", 0.4221, 0.1452, 0.1732]], "relaxed_in": "r²SCAN+rVV10", "starting_structure": "a measured one from the Crystallography Open Database"}, "ground_state": {"method": "r²SCAN+rVV10", "program": "our DFT code", "energy_above_hull_meV_per_atom": 0, "magnetic_order": "none"}, "notes_on_the_results": {"notes": ["Charges from +1 to −1 were calculated, in a supercell of 96 atoms whose images lie 11.3 Å apart. There, at one mean-value k-point, away from Γ, VASP relaxed ten defect structures with PBEsol, and then, with r²SCAN+rVV10, the best at each charge that the defect held. A relaxation stops, often at its first step in the second functional, once it is predicted to gain under 4 meV more in the first or 8 meV in the second, and that gain is counted. One that runs out of steps may have up to 50 meV left. The size correction (after Kumagai and Oba) uses a static permittivity taken as 14 to 117 by axis. In our DFT code's perturbation theory with r²SCAN a polar vibration is too near zero in frequency to fix the permittivity, and that vibration is taken as real and very soft. Of three sites it is on the one that is lowest at a charge of −1, by 0.20 and 0.27 eV in PBEsol. Its other charges were started only there, and on another site its levels may differ.", "VASP then ran HSE06 on three of the defect's structures and on the perfect cell, with the atoms held. Those are the states that were stable in r²SCAN or might become so, and the hybrid hasn't tested any other charge. The valence-band top is the perfect cell's highest level, moved by r²SCAN's step from its k-point to the true top, and the gap of 4.1 eV is HSE06's by our DFT code. These values leave out spin–orbit coupling, which narrows the ground state's gap by 0.34 eV.", "As the Fermi level rises through the gap, the defect's charge goes from +1 to −1. (+1/−1) lies 2.31 eV above the valence-band top and 1.75 eV below the conduction-band bottom. It takes more than one electron at once (negative U), and there the charge 0 lies 0.54 eV higher.", "Counting from the valence-band top, the study from r²SCAN+rVV10's energies, in the same gap, has (+1/−1) at 2.20 eV.", "At a charge of −1, it has 5 O at 2.05 to 2.45 Å, where Bi had 5 O at 2.06 to 2.40 Å. At a charge of +1, it has 6 O at 1.95 to 2.15 Å, where Bi had 5 O at 2.06 to 2.40 Å, and lies 0.3 Å off the site, and 2 O atoms have moved 1.4 to 1.5 Å towards the defect's site.", "The remaining notes are on the crystal's structure and ground state.", "The ground state's band edges weren't searched for again with spin–orbit coupling, so its gap with that may be too wide."]}, "run_times": {"this_property": ["Our DFT code, r²SCAN single point, 2 runs (32 atoms): 33 s (24 k-points) and 1.7 min (96 k-points) on 4 vCPUs (Intel Xeon 6975P-C).", "Our DFT code, r²SCAN single point with band energies, 4 runs (32 atoms): from 38 s (24 k-points, bands at 15 k-points) to 1.9 min (24 k-points, bands at 50 k-points) on 4 vCPUs, summing to 4.9 min.", "Our DFT code, HSE06 single point with band energies (32 atoms, 12 k-points, bands at 3 k-points): 2.4 min on 16 vCPUs (AMD EPYC).", "Our DFT code, r²SCAN DFPT Γ-point phonons, permittivity and Born charges with their ground state (32 atoms, 24 k-points, further k-points of its own for the field's response): 2.2 min on 16 vCPUs (AMD EPYC).", "Our DFT code, r²SCAN DFPT Γ-point phonons with their ground state (32 atoms, 80 k-points): 7.8 min on 16 vCPUs (Intel Xeon).", "pydefect, finite-size charge corrections, 11 runs: 2 to 5 s each on 4 vCPUs, summing to 36 s.", "Its runs, timed or not, include those on the perfect crystal, and the semilocal search for the defect's structures."]}}